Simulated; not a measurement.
{"formula": "Sr2YIrO6", "space_group": "P2_1/c", "property": "surface energy and work function", "of": {"face": "(0 1 0)", "termination": "O, with O at 0.16 Å and Sr at 1.14 Å beneath it as cut"}, "method": {"name": "r²SCAN on a slab", "program": "dft", "known_error": "In our r²SCAN tests on four faces of Fe and Ni, work functions were 0.25 to 1.0 eV too low, and Fe's mean surface energy matched measurement; other magnets' are untested."}, "notes": ["The slab was started in the crystal's magnetic order, and no other was tried at the face.", "The surface stress is rough: in our test on one face of a metal, it went from 0.8 to 1.9 N/m with the mesh and the thickness.", "The moments are sizes, for each element's outermost atoms, however deep those lie. Each is within a sphere whose radius is about 0.4 of its atom's shortest bond, so a change in that bond at the face changes the value by that alone.", "The cut breaks 12.7 Sr–O (2.67 to 2.79 Å), 4.2 Ir–O (1.97 Å) and 4.2 Y–O (2.21 Å) bonds per nm², besides 4.2 Sr–O (3.21 Å) contacts, for the two new faces together.", "The slab is bare and stoichiometric. A learned potential (PET-OMat) chose its cut and starting positions, from which r²SCAN relaxed it. A reconstruction may have been missed, and no other thickness was tried.", "The values leave out spin–orbit coupling.", "The remaining notes are on the crystal's structure and ground state.", "Without a U, r²SCAN can turn an insulating oxide or halide with moments into a metal.", "The magnetic orders were compared without spin–orbit coupling, which is strong on Ir, and can change which is lowest.", "r²SCAN can give a metal moments that are too large, or that the real one lacks, and can choose the wrong order."], "caution": "The crystal's structure or ground state is in some doubt; see the notes after the results.", "values": {"surface_energy_J_per_m2": 1.38, "work_function_eV": 4.6, "tensile_surface_stress_averaged_over_directions_N_per_m": -0.3, "outer_atoms_move_out_from_slab_middle_A": {"O": -0.37}, "moment_within_spheres_of_topmost_atoms_μB": {"Ir": 0.73}, "their_moment_within_spheres_in_the_crystal_μB": {"Ir": 0.86}}, "structure": {"cell": {"a": 5.783, "b": 5.803, "c": 9.982, "beta": 124.95}, "sites": [["Sr", "4e", 0.2588, 0.0331, 0.7515], ["Y", "2a", 0, 0, 0], ["Ir", "2d", 0.5, 0, 0.5], ["O", "4e", 0.1959, 0.0145, 0.2657], ["O", "4e", 0.2674, 0.701, 0.0359], ["O", "4e", 0.3391, 0.2294, 0.0379]], "relaxed_in": "r²SCAN", "starting_structure": "a calculated one from the Materials Project", "slab": {"atoms": 40, "thickness_A": 11.6, "surface_cell": {"a": 5.78, "b": 8.18, "gamma": 90.5}}}, "ground_state": {"method": "r²SCAN", "program": "dft", "energy_above_hull_meV_per_atom": 0, "magnetic_order": "ferromagnetic"}, "notes_on_the_results": {"notes": ["The slab has a gap of 0.14 eV, at whose middle the Fermi level is taken.", "The remaining notes are on the crystal's structure and ground state.", "The gap depends on the magnetic order: on the k-points of the final runs in r²SCAN, an order with opposed spins at +11.5 meV per Ir has a gap of about 0.3 eV, where the given order has none.", "Spin–orbit coupling takes the ground state's density of states at the Fermi level from 0.32 to 0.23 per eV per atom.", "By the formula's charges, its Ir has four 5d electrons, and in an octahedron spin–orbit coupling usually leaves such an ion with no moment (J = 0). So the real crystal may well have no moments on Ir, and no order of them. In our tests K₂OsBr₆ and Ba₂YIrO₆ kept their moments even with the coupling, though both are really non-magnetic (Warzanowski et al., doi:10.1103/PhysRevB.108.125120, 2023; and Hammerath et al., arXiv:1707.06027, 2017)."]}, "run_times": {"this_property": ["The learned potential PET-OMat, first guess at the structure, which DFT may not use (20 atoms): 11 s on 4 vCPUs (AMD EPYC).", "The learned potential PET-OMat, screening and relaxations of candidate slabs, 3 runs (at most 96 atoms): from 95 s (1 face) to 5.9 min (14 faces) on 16 vCPUs, summing to 9.1 min.", "r²SCAN relaxation in a fixed cell, 3 runs (40 atoms, spin-polarised, cell with vacuum): from 3.5 min (35 k-points, 7 steps) to 5.8 min (35 k-points, 8 steps) on 16 vCPUs (AMD EPYC), summing to 14 min.", "r²SCAN single point, 5 runs (spin-polarised): from 65 s (20 atoms, 840 k-points) to 6.1 min (40 atoms, 70 k-points, cell with vacuum) on 16 vCPUs (AMD EPYC), summing to 17 min.", "r²SCAN single point (20 atoms, 840 k-points, spin-polarised): 5 s on one H100 GPU.", "r²SCAN single point with band energies (40 atoms, 70 k-points, bands at 29 k-points, spin-polarised, cell with vacuum): 6.9 min on 16 vCPUs (AMD EPYC).", "Together these used 13 vCPU-hours and 5 s of an H100.", "These runs were for 3 cuts of its faces together."]}}